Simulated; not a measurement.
{"material": "Zn(0001) on SiO₂(101) (α-cristobalite structure)", "family": "metal films on oxides and halides", "design": {"metal": "Zn(0001)", "substrate": "cristobalite-SiO2(101)"}, "interface": "Zn(0001) on SiO₂(101) (α-cristobalite structure)", "metal_structure": "hcp", "model": "A clean film on a clean face, at 0 K. It is strained to a common cell with at least six of its atoms to a layer, and never to a smaller one or a multiple of that, even where the two lattices match, so it usually meets the face at many different sites. The work of adhesion is the work to part them, or twice the metal's surface energy if that is less. The contact angle follows from it by the Young–Dupré equation.", "method": "r²SCAN+rVV10 with PAW, in the DFT code. The learned potential PET-MAD searched for the face's reconstruction and the film's placing, and DFT relaxed the lowest that it found, with the ceramic's lower half held and the film's outer layers rigid. There is no dipole correction. The search had left different reconstructions on the slab's top and its underside, and the film was laid on each. The first is the top's, and the second is the underside's, copied to the top. The work is counted from the more stable interface, which is the second, to the lower of the two bare slabs and of the two free films. The structures, the distances and the work before the sides relax are that interface's. The ceramic's surface energy is that of a slab with the lower of those two reconstructions on both sides, by r²SCAN+rVV10, with its own PAW datasets and a smooth cutoff centred on 540 eV. The metal's surface energy is for the film's own strain, by r²SCAN+rVV10, with its own PAW datasets and a smooth cutoff centred on 360 eV. The crystal was strained in the plane as the film is, and its planes' spacing was relaxed. A slab of eight such planes, with one cell in the plane and so no room to reconstruct, was relaxed, and counted from that crystal. With no strain that method gives 0.58 J/m², against 0.58 at 450 eV in the DFT code. Each material's crystal and the ceramic's surface energy were calculated once beforehand, and aren't among this design's timed runs. The crystals are from the DFT code.", "check_against_measurements": {"summary": "The work of adhesion was compared with published wetting, mostly read at second hand (Harding 1970, Ogino 1973, Li 1992, Gladkikh 2015, and others). Nearly all is of liquid drops, whose works were divided by 0.78, the median ratio of the liquids' measured tensions to the calculated surface energies. On 46 pairs, changes were 0.73 J/m² off, against 0.84 for predicting none, but changes of substrate alone were no better than predicting none, and Fe, Co and Ni on silica came out about 1 J/m² too low. So the least change is supported only for a change of metal. A single contact angle, fitted to all pairs, does better, at 0.60. Pairs that reacted in the laboratory were left out, though some are allowed here, such as Ti on MgO. The angle was not scored, and the height and the barrier are unchecked. Three pairs that were found later, on Y₂O₃ and BaTiO₃, were missed by 0.4 to 0.6 J/m², and leave those figures nearly as they are. Only 16 of the listed crystals were compared, so the rest are unchecked, as are films of Sb, Bi and compounds.", "properties": {"work of adhesion": {"bar": "missed, with an error in a change of 0.73 J/m² where at most 0.45 was allowed, and 73% of signs right where 80% were needed", "least_change_taken_as_resolved": "0.8 J/m²"}}, "failed": {"a work of adhesion's change between two substrates": "an error in a change of 0.68 J/m², against a bar of 0.45 and 0.60 for predicting no change"}}, "caution": "Some of these results are doubtful; see the notes after them.", "work_of_adhesion_J_per_m2": null, "work_to_part_J_per_m2": null, "work_to_part_before_sides_relax_J_per_m2": null, "work_to_part_by_PET_MAD_J_per_m2": null, "given_back_as_sides_relax_J_per_m2": null, "contact_angle_degrees": null, "metal_surface_energy_J_per_m2": 0.65, "ceramic_surface_energy_mean_of_both_faces_J_per_m2": 0.78, "first_layer_above_highest_ceramic_atom_angstrom": null, "first_layer_to_nearest_ceramic_atom": null, "in_the_top_angstrom_of_a_cell_of_the_bare_face": "1 O, for the reconstruction under the film", "area_angstrom2": 81.6, "film_principal_strains": [0.0378, 0.0199], "angle_as_laid_between_film_shortest_in_plane_bond_and_face_shortest_repeat_degrees": 13.7, "k_mesh": [3, 3, 1], "electron_barrier_with_HSE06_edges_eV": null, "ceramic_HSE06_gap_on_its_mesh_eV": 7.63, "barrier_range_over_the_middle_atoms_eV": null, "barrier_definition": "The bulk's HSE06 conduction edge, lined up on the electrostatic potential at the slab's middle atoms, less the slab's r²SCAN+rVV10 Fermi level. The range is the span of those atoms' line-ups. That span is between single sites of a thin, relaxed slab, and isn't the mean's error. In 173 test designs the innermost atoms alone moved the mean by at most about 0.25 eV.", "crystals": ["SiO₂ is indexed in P41212, with a = 4.897 Å, c = 6.746 Å, as DFT relaxed it. It started from the Crystallography Open Database's entry 9009686, which PET-MAD relaxed first."], "structure_relaxed_by_PET_MAD": {"cell_angstrom": [[-8.336, 4.897, 0.0], [-8.336, -4.897, 0.0], [0.0, 0.0, 36.267]], "elements": ["O", "O", "O", "O", "Si", "Si", "O", "O", "Si", "Si", "O", "O", "O", "O", "Si", "Si", "O", "O", "Si", "Si", "O", "O", "O", "O", "O", "O", "O", "O", "Si", "Si", "O", "O", "Si", "Si", "O", "O", "O", "O", "Si", "Si", "O", "O", "Si", "Si", "O", "O", "O", "O", "O", "O", "O", "O", "Si", "Si", "O", "O", "Si", "Si", "O", "O", "O", "O", "Si", "Si", "O", "O", "Si", "Si", "O", "O", "O", "O", "O", "O", "O", "O", "Si", "Si", "O", "O", "Si", "Si", "O", "O", "O", "O", "Si", "Si", "O", "O", "Si", "Si", "O", "O", "O", "O", "Zn", "Zn", "Zn", "Zn", "Zn", "Zn", "Zn", "Zn", "Zn", "Zn", "Zn", "Zn", "Zn", "Zn", "Zn", "Zn", "Zn", "Zn", "Zn", "Zn", "Zn", "Zn", "Zn", "Zn", "Zn", "Zn", "Zn", "Zn", "Zn", "Zn", "Zn", "Zn", "Zn", "Zn", "Zn", "Zn", "Zn", "Zn", "Zn", "Zn", "Zn", "Zn", "Zn", "Zn", "Zn", "Zn", "Zn", "Zn", "Zn", "Zn", "Zn", "Zn"], "positions_angstrom": [[-5.527, 2.805, 5.5], [-5.527, -2.092, 5.5], [-7.74, -3.398, 6.55], [-7.74, 1.498, 6.55], [-8.752, -3.938, 7.697], [-8.752, 0.959, 7.697], [-9.18, -0.573, 7.425], [-9.18, 4.324, 7.425], [-13.265, -1.136, 6.72], [-4.929, -1.136, 6.72], [-5.401, 0.38, 6.678], [-13.737, 0.38, 6.678], [-5.673, 2.808, 7.857], [-5.673, -2.089, 7.857], [-6.161, 1.785, 6.639], [-6.161, -3.112, 6.639], [-10.084, -3.034, 7.692], [-10.084, 1.863, 7.692], [-10.458, -1.474, 7.845], [-10.458, 3.423, 7.845], [-11.669, -1.141, 6.838], [-3.333, -1.141, 6.838], [-7.99, 1.087, 9.103], [-7.99, -3.81, 9.103], [-10.878, -1.165, 9.364], [-2.543, -1.165, 9.364], [-5.753, 1.016, 10.438], [-14.089, 1.016, 10.438], [-7.338, 0.741, 10.53], [-7.338, -4.156, 10.53], [-7.6, 4.087, 10.88], [-7.6, -0.81, 10.88], [-11.242, -1.03, 10.928], [-2.906, -1.03, 10.928], [-3.278, 0.513, 11.217], [-11.613, 0.513, 11.217], [-12.52, -1.937, 11.312], [-4.184, -1.937, 11.312], [-4.594, 1.408, 11.488], [-12.93, 1.408, 11.488], [-8.035, 1.65, 11.67], [-8.035, -3.246, 11.67], [-8.396, -1.706, 11.965], [-8.396, 3.191, 11.965], [-9.984, -1.459, 11.833], [-9.984, 3.438, 11.833], [-5.133, 1.151, 12.998], [-13.458, 1.153, 13.002], [-7.976, 3.583, 13.476], [-7.951, -1.317, 13.469], [-3.064, 1.026, 14.623], [-11.417, 0.994, 14.674], [-4.65, 0.775, 14.48], [-13.002, 0.767, 14.489], [-13.351, -0.779, 14.8], [-4.97, -0.777, 14.802], [-8.479, -1.027, 14.96], [-8.504, 3.853, 14.971], [-8.893, -4.39, 15.194], [-8.883, 0.522, 15.154], [-9.777, -1.922, 15.317], [-9.812, 2.968, 15.329], [-10.16, -3.467, 15.557], [-10.157, 1.412, 15.574], [-5.442, 1.657, 15.584], [-13.801, 1.664, 15.576], [-5.733, 3.206, 15.918], [-5.711, -1.679, 15.913], [-7.315, 3.467, 15.992], [-7.287, -1.376, 15.995], [-2.22, 1.283, 17.124], [-10.485, 1.222, 17.154], [-13.467, -1.335, 17.376], [-5.101, -1.351, 17.377], [-9.819, -3.557, 19.669], [-9.782, 1.232, 19.715], [-2.672, 0.984, 18.626], [-10.968, 0.933, 18.648], [-11.391, -0.606, 18.843], [-3.005, -0.582, 18.811], [-15.335, -0.74, 19.938], [-6.913, -0.741, 19.766], [-7.4, 0.416, 18.69], [-15.899, 0.161, 18.67], [-7.736, 2.749, 20.159], [-7.654, -2.144, 19.578], [-8.198, 1.254, 19.868], [-8.226, -3.628, 19.701], [-3.969, 1.86, 19.043], [-12.229, 1.867, 19.043], [-12.728, -1.5, 18.78], [-4.32, -1.503, 18.762], [-13.752, -0.991, 19.949], [-5.342, -0.99, 19.93], [-7.594, 0.164, 21.01], [-15.942, 0.406, 21.005], [-9.746, 0.858, 23.809], [-12.302, 1.622, 23.763], [-14.215, -0.263, 23.808], [-16.159, -2.159, 23.803], [-14.884, 2.4, 23.802], [-16.75, 0.464, 23.32], [-18.716, -1.373, 23.766], [-17.425, 3.107, 23.793], [-19.333, 1.237, 23.736], [-21.328, -0.629, 23.727], [-20.01, 3.862, 23.765], [-21.947, 1.966, 23.767], [-15.568, 5.03, 23.188], [-17.642, -2.518, 26.11], [-11.88, 3.132, 26.091], [-13.804, 1.248, 26.111], [-15.736, -0.628, 26.085], [-14.451, 3.896, 26.103], [-16.365, 1.987, 26.101], [-18.277, 0.116, 26.1], [-16.986, 4.631, 26.084], [-18.921, 2.732, 26.098], [-20.859, 0.857, 26.089], [-11.237, 0.483, 26.111], [-13.16, -1.41, 26.112], [-23.424, 1.597, 26.099], [-9.748, 0.857, 28.396], [-12.313, 1.61, 28.396], [-14.237, -0.273, 28.396], [-16.16, -2.157, 28.396], [-14.878, 2.364, 28.396], [-16.801, 0.48, 28.396], [-18.725, -1.403, 28.396], [-17.443, 3.117, 28.396], [-19.366, 1.234, 28.396], [-21.29, -0.65, 28.396], [-20.008, 3.87, 28.396], [-21.931, 1.987, 28.396], [-15.519, 5.0, 28.396], [-17.656, -2.533, 30.767], [-11.885, 3.117, 30.767], [-13.809, 1.234, 30.767], [-15.733, -0.65, 30.767], [-14.45, 3.87, 30.767], [-16.374, 1.987, 30.767], [-18.298, 0.103, 30.767], [-17.015, 4.624, 30.767], [-18.939, 2.74, 30.767], [-20.862, 0.857, 30.767], [-11.244, 0.48, 30.767], [-13.168, -1.403, 30.767], [-23.427, 1.61, 30.767]]}, "structure_relaxed_by_DFT": {"cell_angstrom": [[-8.336, 4.897, 0.0], [-8.336, -4.897, 0.0], [0.0, 0.0, 36.267]], "elements": ["O", "O", "O", "O", "Si", "Si", "O", "O", "Si", "Si", "O", "O", "O", "O", "Si", "Si", "O", "O", "Si", "Si", "O", "O", "O", "O", "O", "O", "O", "O", "Si", "Si", "O", "O", "Si", "Si", "O", "O", "O", "O", "Si", "Si", "O", "O", "Si", "Si", "O", "O", "O", "O", "O", "O", "O", "O", "Si", "Si", "O", "O", "Si", "Si", "O", "O", "O", "O", "Si", "Si", "O", "O", "Si", "Si", "O", "O", "O", "O", "O", "O", "O", "O", "Si", "Si", "O", "O", "Si", "Si", "O", "O", "O", "O", "Si", "Si", "O", "O", "Si", "Si", "O", "O", "O", "O", "Zn", "Zn", "Zn", "Zn", "Zn", "Zn", "Zn", "Zn", "Zn", "Zn", "Zn", "Zn", "Zn", "Zn", "Zn", "Zn", "Zn", "Zn", "Zn", "Zn", "Zn", "Zn", "Zn", "Zn", "Zn", "Zn", "Zn", "Zn", "Zn", "Zn", "Zn", "Zn", "Zn", "Zn", "Zn", "Zn", "Zn", "Zn", "Zn", "Zn", "Zn", "Zn", "Zn", "Zn", "Zn", "Zn", "Zn", "Zn", "Zn", "Zn", "Zn", "Zn"], "positions_angstrom": [[-5.527, 2.805, 5.5], [-5.527, -2.092, 5.5], [-7.74, -3.398, 6.55], [-7.74, 1.498, 6.55], [-8.752, -3.938, 7.697], [-8.752, 0.959, 7.697], [-9.18, -0.573, 7.425], [-9.18, 4.324, 7.425], [-13.265, -1.136, 6.72], [-4.929, -1.136, 6.72], [-5.401, 0.38, 6.678], [-13.737, 0.38, 6.678], [-5.673, 2.808, 7.857], [-5.673, -2.089, 7.857], [-6.161, 1.785, 6.639], [-6.161, -3.112, 6.639], [-10.084, -3.034, 7.692], [-10.084, 1.863, 7.692], [-10.458, -1.474, 7.845], [-10.458, 3.423, 7.845], [-11.669, -1.141, 6.838], [-3.333, -1.141, 6.838], [-7.99, 1.087, 9.103], [-7.99, -3.81, 9.103], [-10.878, -1.165, 9.364], [-2.543, -1.165, 9.364], [-5.753, 1.016, 10.438], [-14.089, 1.016, 10.438], [-7.338, 0.741, 10.53], [-7.338, -4.156, 10.53], [-7.6, 4.087, 10.88], [-7.6, -0.81, 10.88], [-11.242, -1.03, 10.928], [-2.906, -1.03, 10.928], [-3.278, 0.513, 11.217], [-11.613, 0.513, 11.217], [-12.52, -1.937, 11.312], [-4.184, -1.937, 11.312], [-4.594, 1.408, 11.488], [-12.93, 1.408, 11.488], [-8.035, 1.65, 11.67], [-8.035, -3.246, 11.67], [-8.396, -1.706, 11.965], [-8.396, 3.191, 11.965], [-9.984, -1.459, 11.833], [-9.984, 3.438, 11.833], [-5.142, 1.145, 12.985], [-13.483, 1.15, 12.984], [-7.957, 3.58, 13.463], [-7.946, -1.32, 13.461], [-3.033, 1.014, 14.55], [-11.389, 1.005, 14.56], [-4.625, 0.757, 14.462], [-12.981, 0.758, 14.464], [-13.32, -0.794, 14.753], [-4.95, -0.797, 14.757], [-8.463, -1.044, 14.966], [-8.474, 3.84, 14.972], [-8.87, -4.403, 15.173], [-8.879, 0.503, 15.146], [-9.758, -1.946, 15.314], [-9.782, 2.951, 15.308], [-10.153, -3.495, 15.538], [-10.164, 1.399, 15.534], [-5.401, 1.643, 15.564], [-13.757, 1.651, 15.565], [-5.683, 3.196, 15.899], [-5.672, -1.687, 15.901], [-7.269, 3.451, 15.966], [-7.254, -1.396, 15.971], [-2.266, 1.218, 17.071], [-10.593, 1.197, 17.071], [-13.373, -1.334, 17.32], [-5.033, -1.331, 17.331], [-9.763, -3.537, 19.578], [-9.758, 1.33, 19.577], [-2.652, 0.962, 18.613], [-10.982, 0.945, 18.611], [-11.344, -0.61, 18.829], [-2.984, -0.602, 18.822], [-15.313, -0.712, 19.881], [-6.94, -0.707, 19.68], [-7.357, 0.491, 18.604], [-15.892, 0.133, 18.567], [-7.704, 2.777, 20.124], [-7.619, -2.121, 19.335], [-8.179, 1.285, 19.811], [-8.163, -3.604, 19.587], [-3.942, 1.852, 19.014], [-12.26, 1.854, 19.011], [-12.684, -1.503, 18.761], [-4.319, -1.5, 18.764], [-13.73, -0.977, 19.874], [-5.366, -0.964, 19.88], [-7.681, 0.131, 20.903], [-15.851, 0.49, 20.889], [-9.782, 0.867, 23.672], [-12.341, 1.619, 23.624], [-14.244, -0.27, 23.691], [-16.182, -2.146, 23.677], [-14.897, 2.382, 23.676], [-16.829, 0.487, 23.631], [-18.745, -1.397, 23.619], [-17.466, 3.114, 23.658], [-19.389, 1.239, 23.618], [-21.314, -0.642, 23.62], [-20.024, 3.873, 23.63], [-21.956, 1.995, 23.632], [-15.544, 5.01, 23.618], [-17.683, -2.522, 25.959], [-11.906, 3.125, 25.937], [-13.827, 1.247, 25.959], [-15.755, -0.644, 25.955], [-14.466, 3.881, 25.958], [-16.397, 1.994, 25.96], [-18.326, 0.111, 25.951], [-17.036, 4.628, 25.946], [-18.96, 2.742, 25.948], [-20.883, 0.863, 25.942], [-11.271, 0.486, 25.953], [-13.182, -1.404, 25.955], [-23.446, 1.618, 25.957], [-9.77, 0.862, 28.176], [-12.334, 1.616, 28.176], [-14.258, -0.268, 28.176], [-16.182, -2.151, 28.176], [-14.899, 2.369, 28.176], [-16.823, 0.486, 28.176], [-18.746, -1.398, 28.176], [-17.464, 3.122, 28.176], [-19.388, 1.239, 28.176], [-21.311, -0.644, 28.176], [-20.029, 3.876, 28.176], [-21.953, 1.992, 28.176], [-15.54, 5.006, 28.176], [-17.678, -2.528, 30.546], [-11.907, 3.122, 30.546], [-13.831, 1.239, 30.546], [-15.754, -0.645, 30.546], [-14.472, 3.876, 30.546], [-16.395, 1.992, 30.546], [-18.319, 0.109, 30.546], [-17.037, 4.629, 30.546], [-18.96, 2.746, 30.546], [-20.884, 0.862, 30.546], [-11.266, 0.486, 30.546], [-13.189, -1.398, 30.546], [-23.449, 1.616, 30.546]]}, "notes_on_the_results": {"warnings": ["The face's reconstructions come from short searches, so the film or the bare face may prefer yet another.", "To fit the cell, the film's area is enlarged by over 5%. The metal's surface energy is that strained film's. The comparison with measurements used unstrained ones, so it doesn't test this one."], "why_null": "Values of work_of_adhesion_J_per_m2, work_to_part_J_per_m2, work_to_part_before_sides_relax_J_per_m2, work_to_part_by_PET_MAD_J_per_m2, given_back_as_sides_relax_J_per_m2, contact_angle_degrees, first_layer_above_highest_ceramic_atom_angstrom, first_layer_to_nearest_ceramic_atom, electron_barrier_with_HSE06_edges_eV and barrier_range_over_the_middle_atoms_eV that aren't known to be sound are left out."}, "run_times": ["search of a film's placings with PET-MAD (148 atoms): 98 s on 16 vCPUs (AMD EPYC).", "r²SCAN+rVV10 relaxation of a slab, 5 runs (52 to 148 atoms): 48 to 334 s each on 16 vCPUs (AMD EPYC).", "r²SCAN+rVV10 single point of a bare slab, 2 runs (96 atoms): 48 to 70 s each on 16 vCPUs (Intel Xeon).", "r²SCAN+rVV10 single point of a bare film in the DFT code, 2 runs (52 atoms): 74 to 75 s each on 16 vCPUs (Intel Xeon).", "r²SCAN+rVV10 single point of a joined cell, 2 runs (148 atoms): 91 to 98 s each on 16 vCPUs (Intel Xeon).", "r²SCAN+rVV10 single point of a crystal (12 atoms): 40 s on 16 vCPUs (Intel Xeon).", "HSE06 single point of a crystal (12 atoms): 16 s on 16 vCPUs (Intel Xeon).", "search of a film's placings with PET-MAD (148 atoms): 212 s on 16 vCPUs (AMD EPYC).", "r²SCAN+rVV10 relaxation of a joined cell (148 atoms): 449 s on 16 vCPUs (AMD EPYC).", "r²SCAN+rVV10 relaxation of a bare slab, 2 runs (96 atoms): 101 to 107 s each on 16 vCPUs (AMD EPYC, Intel Xeon).", "r²SCAN+rVV10 relaxation of a bare film in the DFT code, 2 runs (52 atoms): 82 to 161 s each on 16 vCPUs (Intel Xeon).", "r²SCAN+rVV10 relaxation of a metal's crystal and slab, 2 runs (2 atoms): 28 to 37 s each on 16 vCPUs (AMD EPYC, Intel Xeon)."]}